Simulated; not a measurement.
{"step": "Al(N(CH3)2)3* + TiF4* → Al(N(CH3)2)3F* + TiF3*", "face": "Al₃Ti(110)", "about": "Part of a network of reactions for the thermal atomic layer deposition of Al3Ti on itself. The slab was cut from the crystal at rev-vdW-DF2's lattice (a = 3.833, c = 8.610 Å), and is 8.1 Å thick, with its lowest 57% of atoms held and Al outermost. In rev-vdW-DF2 it had the lowest surface energy of 23 endings of 9 low-index faces that aren't polar, each in its smallest cell, at chemical potentials midway between those of the film's equilibria with its two neighbouring solids. In rev-vdW-DF2's tests of this slab with Cl, CO and an adatom, a finer k-mesh than the energies' moved an energy of adsorption by up to 0.03 eV (1.9%), a wider cell (where the site was the same) by 0.007 eV (0.5%), and more held layers by 0.07 eV (4.5%), where the percentages are of those energies' mean size.", "method": "Plane-wave PAW DFT in our DFT code. rev-vdW-DF2 made the structures and vibrations, from starts that learned potentials proposed, and r²SCAN+rVV10, optB88-vdW and RPBE are single points on those structures. optB88-vdW is close kin to rev-vdW-DF2, so their agreement shows little, and RPBE has no dispersion, so it binds large fragments too weakly. A star marks what is adsorbed. Each fragment is alone in its cell on a clean face, where a film that grows is crowded and rough. Energies are electronic, with no zero-point energy unless they say so. The slab is Al88Ti24, with its lowest 64 atoms held, in a cell of 1.87 nm² by 27.5 Å, with a dipole correction. Its k-mesh is 2×2 shifted for structures and 2×2 shifted for energies, which are extrapolated from a Gaussian smearing of 0.2 eV. Each energy had a search for lower electronic states. rev-vdW-DF2's also tested for a magnet, and the other methods have spin only where it found one. Wavenumbers are with the slab held still, so by the reduced mass the stretch of a bond to one of its atoms is too low, by up to about half where that atom is much the lighter. Reactants and products are each at their lowest found, and apart, from runs that aren't among those timed here. For a metal complex that any cycle doses, a whole silane, H2, O2, O3 and N2O, that is only among the forms in which it lands from the gas. Atoms count as bonded within 1.22 times the sum of their covalent radii plus 0.1 Å, and hollows of different stacking aren't told apart.", "search": "The learned potential PET-MAD began 18 scans and 40 guesses with the bonds half made, and refined the lowest, which it also tried at 24 other places. Another learned potential climbed from 32 copies of the lowest tops. DFT tried 2 of the lowest paths, and a lower one may exist. Moves between sites and conformers are taken to be faster than the step. One calculator jumped between all these structures, which is the likely cause of any warning on its trajectory's energy.", "known_errors": ["Against 15 barriers of small molecules on Ru, Rh, Ir and NiAl, derived from measurements (three are those of functionals that match molecular beams, one of them RPBE), the mean absolute error was 0.41 eV (46% of the mean size) in rev-vdW-DF2, 0.50 (55%) in r²SCAN+rVV10, 0.35 (39%) in optB88-vdW and 0.16 (18%) in RPBE. On average rev-vdW-DF2 put the 7 from the gas 0.56 eV (77%) too low, the 5 splittings on the surface 0.29 eV (31%) too low and the 3 recombinations 0.28 eV (22%) too high. In rev-vdW-DF2, 29 differences between them of over 0.2 eV (0.87 on average) were 58% off, and 86% had the right sign. So rev-vdW-DF2 missed our pass mark (0.2 eV and 25%, with differences under 50% off and 85% right in sign). RPBE met it. Trends between faces are barely tested. No measured case had a halogen, a precursor or a large ligand, or was on Mo or a silicide.", "In all 26 whole reactions that were checked against tabulated enthalpies (of metal halides, carbonyls and RuO₄), all four methods put the way from the gaseous precursor to the film too far uphill, by a mean 1.6 to 1.9 eV a molecule (47% to 57% of the mean size). Their spread doesn't show this error, and how it's shared among the steps is unknown.", "A random 162 steps were searched again on PET-MAD alone, about three times as hard and from another seed. In rev-vdW-DF2 its top was over 0.1 eV lower (about 14% of a typical barrier) in 24, and that much higher in 11. Only 10 of the lower ones were converged saddles that lead to the products, and those were at most 0.5 eV lower.", "As a test of the program alone, VASP made r²SCAN+rVV10 single points on the same structures for 1099 steps of smaller fragments without spin. Its barriers differed from our DFT code's by a mean 0.004 eV (0.6% of their mean size), and by at most 0.03."], "outcome": "On the lowest proposed path DFT couldn't converge this step's saddle, so the barrier is only an estimate, which may be too high or too low. The top is no stationary point: DFT relaxed it with its reacting coordinates held where PET-MAD's path was highest, and with springs on any other bond within the adsorbate that was about to part. ", "reaction_energy_eV": {"rev-vdW-DF2": 0.83, "r²SCAN+rVV10": 0.81, "optB88-vdW": 0.75, "RPBE": 0.9, "range": "0.15 eV, 18% of their mean size (0.08 eV without RPBE)", "signs": "agree"}, "in_rev-vdW-DF2": {"apart": {"Al(N(CH3)2)3*": "Al to 4 Al and 1 Ti; N to 1 Al (×2)", "TiF4*": "Ti to 4 Al and 1 Ti; F to 1 Al (×4)", "Al(N(CH3)2)3F*": "Al to 1 Al; N to 1 Al (×3)", "TiF3*": "Ti to 4 Al and 1 Ti; F to 1 Al (×3)"}, "at_the_top": {"bonds_to_the_slab_Å": {"Al1–Al(s)": [3.01, 3.08], "N15–Al(s)": [2.04], "N24–Al(s)": [1.98], "Ti29–Ti(s)": [2.58], "Ti29–Al(s)": [2.8, 2.86, 2.87, 3.09], "F30–Al(s)": [1.91], "F31–Al(s)": [1.89], "F32–Al(s)": [1.94], "F33–Al(s)": [1.79]}, "own_bonds_Å": {"Al1–N6": 1.83, "C2–N6": 1.45, "N6–C7": 1.44, "Al1–N15": 2.01, "C11–N15": 1.48, "N15–C16": 1.49, "Al1–N24": 2.18, "C20–N24": 1.49, "N24–C25": 1.48, "Ti29–F30": 1.97, "Ti29–F31": 1.98, "Ti29–F32": 1.96, "Al1–F33": 2.08}, "bader_charge_e": -2.86, "bader_charges_e": {"Al1": 2.0, "C2": 0.36, "N6": -1.35, "C7": 0.36, "C11": 0.29, "N15": -1.48, "C16": 0.29, "C20": 0.28, "N24": -1.45, "C25": 0.3, "Ti29": 1.17, "F30": -0.85, "F31": -0.84, "F32": -0.85, "F33": -0.96}, "work_function_eV": {"clean": 4.31, "with_it": 4.02}, "d_band_centre_of_the_bonded_atoms_when_clean_eV": 1.23, "largest_move_of_a_slab_atom_Å": 0.22, "wavenumbers_cm-1": "61i 50 67 75 77 98 111 112 121 135 136 153 159 164 181 185 186 193 205 219 228 233 241 249 254 257 262 278 281 296 303 308 317 346 362 392 429 433 438 462 468 493 493 510 588 861 884 970 1003 1013 1055 1063 1070 1074 1077 1090 1116 1127 1136 1165 1179 1197 1245 1377 1381 1391 1395 1403 1409 1414 1415 1419 1423 1429 1433 1439 1446 1450 1456 1462 1470 2809 2822 2827 2843 2882 2883 2895 2913 2934 2940 2947 2964 2970 2987 2989 3005 3023 3067"}}, "notes": ["Whatever has over nine atoms other than H is in a wider cell than the rest. Each energy is taken against its own cell's clean slab."], "doubts": ["Some of these results are doubtful; see the notes after them."], "notes_on_the_results": {"doubts": ["TiF3* has a moment in r²SCAN+rVV10 that differs from rev-vdW-DF2's by over 2 μB, so that energy may include the slab's own magnetism."]}, "run_times": ["a search for a fragment's poses with the learned potential PET-MAD (140 atoms): 970 s on 16 vCPUs (AMD EPYC).", "a search for a step's saddles with the learned potential PET-MAD (145 atoms): 3,988 s on 16 vCPUs (Intel Xeon).", "rev-vdW-DF2 search for a saddle and its ends in our DFT code, with the learned potential PET-MAD choosing the steps (145 atoms): 4,052 s on 16 vCPUs (AMD EPYC).", "rev-vdW-DF2 relaxation of a slab in our DFT code (112 atoms): 39 s on 16 vCPUs (AMD EPYC).", "rev-vdW-DF2 single point on a slab in our DFT code, with a search for lower electronic states, 3 runs (112 to 145 atoms): 21 to 584 s each on 16 vCPUs (AMD EPYC, Intel Xeon).", "r²SCAN+rVV10 single point on a slab in our DFT code, with a search for lower electronic states, 2 runs (112 to 145 atoms): 121 to 131 s each on 16 vCPUs (AMD EPYC).", "optB88-vdW single point on a slab in our DFT code, with a search for lower electronic states, 2 runs (112 to 145 atoms): 41 to 54 s each on 16 vCPUs (AMD EPYC).", "RPBE single point on a slab in our DFT code, with a search for lower electronic states, 2 runs (112 to 145 atoms): 27 to 46 s each on 16 vCPUs (AMD EPYC).", "searches for saddles and their ends with a learned potential, and not DFT (145 atoms): 37 s on one shared H100.", "rev-vdW-DF2 force constants of an adsorbate by finite differences in our DFT code, 6 runs (145 atoms): 604 to 2,894 s each on 16 vCPUs (AMD EPYC, Intel Xeon)."]}